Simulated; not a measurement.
{"formula": "Pr5Si4", "space_group": "P4_12_12", "property": "Bader charges", "method": {"name": "r²SCAN, with Bader's analysis of the density", "program": "our DFT code", "known_error": "In our tests on ten compounds of lanthanides with 4f in the core, our DFT code's charge on the lanthanide was 0.03 to 0.08 e higher than VASP's, and no other element's differed by more."}, "notes": ["Sites are numbered by element in the order of the structure's list, and are given only where an element's atoms differ by 0.05 e or more.", "A Bader charge is not an oxidation state: in a salt it's usually smaller, and in an alloy it also counts how the atoms share the space.", "Our own script averages the atoms' charges, and gives any maximum of the density on a bond between two like atoms of a non-metal or metalloid to those atoms.", "The remaining notes are on the crystal's structure and ground state.", "Pr is calculated as trivalent, with its 4f electrons held in the core, so their moment and levels are left out. Its PAW file is pslibrary's, regenerated with an added f projector that was set by agreement with VASP."], "caution": "Some of these results are doubtful; see the notes after them.", "values": {"mean_charges_e": null}, "structure": {"cell": {"a": 7.959, "c": 15.393}, "sites": [["Pr", "4a", 0.191, 0.191, 0], ["Pr", "8b", 0.0103, 0.6215, 0.6977], ["Pr", "8b", 0.0204, 0.1272, 0.6249], ["Si", "8b", 0.0781, 0.2887, 0.809], ["Si", "8b", 0.169, 0.803, 0.9532]], "relaxed_in": "r²SCAN", "starting_structure": "a measured one from the Crystallography Open Database"}, "ground_state": {"method": "r²SCAN", "program": "our DFT code", "energy_above_hull_meV_per_atom": 0, "magnetic_order_without_4f_moments": "ferromagnetic"}, "notes_on_the_results": {"notes": ["A run for this analysis departs from the ground state's: a moment differs by 0.21 μB. So one of the two isn't converged, or they are in different states. For that reason its figures, which follow, don't count as the crystal's values.", "Bader charges, in e, as each element's mean: Pr +1.29 and Si −1.61.", "Where an element's atoms differ, their charges by site are: Pr1 +1.23, Pr2 +1.31 and Pr3 +1.29.", "The atoms' regions have mean volumes, in Å³, of: Pr 24.2 and Si 30.7.", "The remaining notes are on the crystal's structure and ground state.", "DFT often gives a metal weak moments, outside its 4f shells, that the real one lacks, so this one's may not be real. In the real crystal, ordered 4f spins can induce such weak moments, and set their order."]}, "run_times": {"this_property": ["Our DFT code, r²SCAN single point with Bader charges (36 atoms, 128 k-points, spin-polarised): 6.5 min on 16 vCPUs (AMD EPYC)."]}}